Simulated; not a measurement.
{"formula": "La3Ir2Si4", "space_group": "C2/m", "property": "plasma frequency and Fermi velocity", "method": {"name": "r²SCAN", "program": "The DFT code and BoltzTraP2 26.3.1", "known_error": "In our tests on 28 metals, its plasma frequencies missed the measured ones by 13% in the median and were mostly too high, most of all in the magnets Fe and FeSn, at 1.7 and 2.6 times the measured."}, "notes": ["BoltzTraP2 interpolated the bands from 757 irreducible k-points. The sums over the Fermi surface are at 300 K, without spin–orbit coupling. The plasma frequency is Drude's, unscreened. All electrons are taken to have one mean free path λ, which isn't calculated. Correlations that make electrons heavier are left out."], "values": {"plasma_frequency_eV": 3.19, "rms_fermi_velocity_1e5_m_per_s": 3.7, "resistivity_times_mean_free_path_1e-16_ohm_m2": 19.3, "lowest_plasma_frequency_eV": 2.18, "highest_plasma_frequency_eV": 4.29, "resistivity_times_mean_free_path_along_best_axis_1e-16_ohm_m2": 11.6, "resistivity_times_mean_free_path_along_worst_axis_1e-16_ohm_m2": 33.0}, "structure": {"cell": {"a": 11.668, "b": 4.05, "c": 8.469, "beta": 98.49}, "sites": [["La", "2a", 0, 0, 0], ["La", "4i", 0.333, 0, 0.3409], ["Ir", "4i", 0.3947, 0, 0.7269], ["Si", "4i", 0.0503, 0, 0.3835], ["Si", "4i", 0.2728, 0, 0.9297]], "relaxed_in": "r²SCAN", "starting_structure": "a calculated one from the Alexandria database"}, "ground_state": {"method": "r²SCAN", "program": "dft", "energy_above_hull_meV_per_atom": 51, "magnetic_order": "none"}, "notes_on_the_results": {"notes": ["The plasma frequency is 4.29 eV along b, 2.71 at 18° from c and 2.18 at 18° from the normal to the bc plane, with a root mean square of 3.19. On their own k-mesh, these sums have 0.63 states per eV and atom at the Fermi level.", "The resistivity times λ is 11.6 × 10⁻¹⁶ Ω m² along b, 25.5 at 14° from c and 33.0 at 14° from the normal to the bc plane, with a harmonic mean of 19.3."]}, "run_times": {"this_property": ["r²SCAN single point with band energies, 5 runs (9 atoms, 240 k-points): from 10 s (bands at 112 k-points) to 26 s (bands at 757 k-points) on 16 vCPUs (AMD EPYC), summing to 86 s.", "BoltzTraP2, band interpolation and Boltzmann transport, 3 runs (9 atoms, 5 bands): from 4 s (319 irreducible k-points) to 6 s (757 irreducible k-points) on 4 vCPUs (AMD EPYC), summing to 15 s.", "Together these used 24 vCPU-minutes."]}}